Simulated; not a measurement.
{"formula": "LiAg2PS4", "space_group": "I-4", "property": "spin–orbit splittings at the band edges", "method": {"name": "r²SCAN with spin–orbit coupling", "program": "dft", "known_error": "In our tests on 11 semiconductors with no atom heavier than tellurium, r²SCAN's split-off energies were typically 5% under the measured ones (in Carrier and Wei, arXiv:cond-mat/0403409), while its gaps are usually too narrow, and its spin splittings have had only one test against measurement (Sakano et al., arXiv:1205.3005)."}, "notes": ["The bands, and so the gap, were made self-consistent with spin–orbit coupling, with no atom moved.", "Coordinates of k are in the reciprocal axes of the conventional cell.", "The remaining notes are on the crystal's structure and ground state.", "r²SCAN puts Cu's and Ag's filled d levels too high, so such a compound's gap is typically 0.6 to 1.1 eV too narrow, and can close."], "values": {"r²SCAN_gap_without_the_coupling_eV": 2.13, "r²SCAN_gap_with_the_coupling_eV": 2.11, "valence_top_at": "near k = (0.56, 0.04, 0.02)", "conduction_bottom_at": "Γ", "valence_spin_splitting_meV": 20, "conduction_spin_splitting_meV": 0, "conduction_spin_splitting_coefficient_α_eV_Å": "under 0.05"}, "structure": {"cell": {"a": 5.622, "c": 10.518}, "sites": [["Li", "2a", 0, 0, 0], ["Ag", "2b", 0, 0, 0.5], ["Ag", "2c", 0, 0.5, 0.25], ["P", "2d", 0, 0.5, 0.75], ["S", "8g", 0.2004, 0.2804, 0.8642]], "relaxed_in": "r²SCAN", "starting_structure": "a calculated one from the Alexandria database"}, "ground_state": {"method": "r²SCAN", "program": "dft", "energy_above_hull_meV_per_atom": 9, "magnetic_order": "none"}, "notes_on_the_results": {"notes": ["Without the coupling, neither edge is a threefold level that lies clear of the other bands, so no split-off energy is given.", "Spins at the valence edge: the band's two branches lie 20 meV apart. The edge is a valley away from the k-points at which time reversal makes them meet, so it has no linear coefficient. Of such points the band comes nearest to the edge at the zone-boundary point k = (0.5, 0, 0.5), 145 meV lower, near which its branches part by 2αk, with α of 0.11 eV Å roughly along [2 2 3], 0.06 roughly along [3 0 −1], and next to nothing at right angles to both.", "Spins at the conduction edge: the band's two branches lie within 1 meV of each other. Near Γ they have no splitting that is linear in k, or one with a coefficient under 0.05 eV Å. The fit gives about 0.017, which is too small to be resolved here."]}, "run_times": {"this_property": ["r²SCAN+SOC single point with band energies (8 atoms, 4×4×4 k-mesh, with a search for the band edges over many further k-points): 17 s on 16 vCPUs (Intel Xeon)."]}}